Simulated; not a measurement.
{"formula": "RbCuPuS3", "space_group": "Cmcm", "property": "orbital make-up of the electronic states", "method": {"name": "r²SCAN+rVV10, with Löwdin's projections of the states", "program": "our DFT code", "known_error": "In our tests on 61 crystals, our DFT code and VASP agreed within 0.05 eV on a centre and 1 point on a share nine times in ten, but another choice of orbitals often changes a share by 10 to 60% of itself, and typically moves a centre by 0.1 eV, or by 0.3 for an early metal's d and 0.7 for a metal's p."}, "notes": ["Our DFT code projects the states on free atoms' orbitals, made orthogonal by Löwdin's method, and our own script averages over energy, so counts and shares are approximate.", "A shell's centre is the mean energy of the middle 80% of its filled states, over all its element's atoms, and its marks are the means around their 10% and 90% points. Its count includes its share of the bonds, so a formally empty shell has one too.", "Energies are from the valence-band top, and states are counted down to −12 eV, or −17 for Rb 4p, Pu 6d and S 3p. A shell may have gaps between its marks, so its centre is a mean and needn't be a level. Weight in a distant band can pull a mark far out, and the centre too.", "In reality the 5f states of Pu are much changed by spin–orbit coupling and by correlation, which are left out, so their figures are only a rough guide.", "The shares of the highest filled and the lowest empty state are means over any states that are degenerate with them. Those within 0.3 eV can differ, since a flatter band nearby can outweigh that state.", "The rest of the states lies in shells that aren't named, such as most elements' outer s, or in no orbital, as between the atoms. Most metals' empty p shells aren't projected on, so their neighbours' counts and shares take in part of that weight.", "The d shell of Pu is wide enough to take in part of the neighbours' states, so its weight in the filled states can be too high.", "These states are calculated without spin–orbit coupling, which would split Rb 4p.", "The remaining notes are on the crystal's structure and ground state.", "A partly filled 5f shell has several states in r²SCAN, and a calculation can end in one that is up to 0.1 eV per atom above the lowest, with another gap and another ranking of the magnetic orders.", "r²SCAN puts the filled 5f levels of plutonium too high and the empty ones too low, so the real gap may be much wider than r²SCAN's.", "r²SCAN+rVV10 can choose the wrong magnetic order, or give one to a crystal that really has none."], "caution": "The crystal's structure or ground state is in some doubt; see the notes after the results.", "structure": {"cell": {"a": 3.985, "b": 14.242, "c": 10.271}, "sites": [["Rb", "4c", 0, 0.2587, 0.25], ["Cu", "4c", 0, 0.5359, 0.25], ["Pu", "4a", 0, 0, 0], ["S", "4c", 0, 0.9439, 0.25], ["S", "8f", 0, 0.3801, 0.5605]], "relaxed_in": "r²SCAN+rVV10", "starting_structure": "a calculated one from the Alexandria database"}, "values": {"filled_shells": {"Rb 4p": {"electrons_per_atom": 6.0, "centre_eV": -10.79, "lower_mark_eV": -11.0, "upper_mark_eV": -10.7}, "Cu 3d": {"electrons_per_atom": 9.6, "centre_eV": -2.21, "lower_mark_eV": -3.7, "upper_mark_eV": -0.8}, "Pu 6d": {"electrons_per_atom": 2.5, "centre_eV": null, "lower_mark_eV": null, "upper_mark_eV": -1.4}, "Pu 5f": {"electrons_per_atom": 5.1, "centre_eV": -1.44, "lower_mark_eV": -2.7, "upper_mark_eV": -0.5}, "S 3p": {"electrons_per_atom": 4.7, "centre_eV": -2.83, "lower_mark_eV": -4.4, "upper_mark_eV": -0.9}}, "shares_within_0.3_eV_of_the_valence_band_top_percent": {"Pu 5f": 61, "S 3p": 22, "Cu 3d": 13, "Pu 6d": 2, "the rest": 2}, "shares_within_0.3_eV_of_the_conduction_band_bottom_percent": {"Pu 5f": 85, "S 3p": 9, "Cu 3d": 3, "Pu 6d": 1, "the rest": 2}, "shares_of_the_highest_filled_state_percent": {"Pu 5f": 73, "S 3p": 15, "Cu 3d": 11, "the rest": 1}, "shares_of_the_lowest_empty_state_percent": {"Pu 5f": 98, "Cu 3d": 1, "the rest": 1}, "other_spins_edge_below_the_valence_band_top_eV": 0.44, "other_spins_edge_above_the_conduction_band_bottom_eV": 1.31, "top_and_bottom_have_opposite_spins": false}, "ground_state": {"method": "r²SCAN+rVV10", "program": "our DFT code", "energy_above_hull_meV_per_atom": 0, "magnetic_order": "ferromagnetic", "kind_of_order_is_decided_in_this_method": false}, "notes_on_the_results": {"notes": ["Part of Pu 6d lies far down, among the s bands, which pull its lower mark down to −12.7 eV, and can pull its centre too, which comes out at −5.07 eV, so neither is given as a value.", "The highest energy at which Rb 4p holds most of the states is −10.60 eV, and the next band begins 5.00 eV above that.", "The remaining notes are on the crystal's structure and ground state.", "The ground state's moments on plutonium are the spins alone, without the orbital moments that spin–orbit coupling brings. The real moments on plutonium, and their order, may be quite different, or they may vanish.", "The magnetic order is undecided, since the lowest states are too close to rank with confidence."]}, "run_times": {"this_property": ["Our DFT code, r²SCAN+rVV10 single point with density of states (12 atoms, 192 k-points, 1,350-point k-mesh for the density of states, spin-polarised): 3.0 min on 16 vCPUs (Intel Xeon)."]}}